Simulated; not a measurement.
{"formula": "Sr2NpHfO6", "space_group": "C2/m", "property": "altermagnetism and spin splitting", "method": {"name": "r²SCAN+U (U = 1 eV on Np)", "program": "dft", "known_error": "Its classing of a given order agreed with a second analysis for all 137 antiferromagnets in our tests, so it is as sure as the calculated order and structure."}, "notes": ["The values leave out spin–orbit coupling.", "The remaining notes are on the crystal's structure and ground state.", "The moments on neptunium are the spins alone, without the orbital moment, which opposes the spin and is usually as large or larger. The real moments on neptunium, and their order, may be quite different, or they may vanish.", "With spin–orbit coupling a gap in r²SCAN+U is usually too narrow, so it needn't be nearer the real one than the gap without.", "r²SCAN+U can choose the wrong magnetic order, or give one to a crystal that really has none."], "values": {"is_altermagnet": false, "largest_spin_moment_within_a_sphere_μB": 2.6}, "structure": {"cell": {"a": 10.212, "b": 5.956, "c": 5.968, "beta": 125.04}, "sites": [["Sr", "4i", 0.2483, 0, 0.7315], ["Np", "2a", 0, 0, 0], ["Hf", "2d", 0, 0.5, 0.5], ["O", "4i", 0.2598, 0, 0.1611], ["O", "8j", 0.0559, 0.2567, 0.3161]], "relaxed_in": "r²SCAN+U (U = 1 eV on Np)", "starting_structure": "a calculated one from the Open Quantum Materials Database"}, "ground_state": {"method": "r²SCAN+U", "program": "dft", "energy_above_hull_meV_per_atom": 30, "magnetic_order": "antiferromagnetic"}, "notes_on_the_results": {"notes": ["In the calculated order, spins are opposed in all of the Np–Np pairs at 5.91 Å and in 1/4 at 5.96 Å. The real crystal's pattern can be another.", "It isn't an altermagnet, since a translation takes one spin's atoms to the other's, which makes the two spins' bands the same at every k-point. None of the orders that were searched is one."]}}